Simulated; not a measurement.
{"formula": "SrNi2(AsO4)2·2H2O", "space_group": "C2/m", "property": "electric field gradients and quadrupole couplings", "method": {"name": "r²SCAN+U (U = 2.4 eV on Ni)", "program": "our DFT code", "known_error": "In our tests on 74 crystals, none a known magnet or with a U, 83 quadrupole couplings lay typically 10% from the measured ones, but small ones can be far off, and in four salts with nearly degenerate d orbitals Fe's Mössbauer splittings were mostly 1.6 to 3 times too large."}, "notes": ["The gradients are for atoms at rest. Vzz is the tensor's principal value of largest size. A coupling is the size of eQVzz/h, for the isotope's tabulated quadrupole moment Q (Stone, IAEA, INDC(NDS)-0833, 2021). A site's number counts its element's sites in the structure's order.", "The gradient at Ni is less sure than the known error says. In our repeats of gradients over 0.3 × 10²¹ V/m² that passed our other checks, our DFT code's and VASP's sizes differed by over a quarter at 17 of 48 sites of Ni and 12 of 44 of Ir, against 4% of all others.", "The gradients are those of the magnetic state, whose order, uneven filling of the orbitals or slight distortion can give a site a gradient or an asymmetry that the structure's symmetry forbids. Where it makes a site's atoms differ, the largest is given. An NQR line leaves out the hyperfine field of that order, which would split it.", "Our tests had no ²H. Where water or a CH₃, NH₃ or NH₄ group turns, a measured coupling is an average, and can be far smaller.", "The remaining notes are on the crystal's structure and ground state.", "In our tests on oxides of divalent Mn or Ni, the gap in r²SCAN with a U was mostly too narrow, by up to 1.8 eV.", "r²SCAN+U can choose the wrong magnetic order, or give one to a crystal that really has none."], "caution": "Some of these results are doubtful; see the notes after them.", "structure": {"cell": {"a": 9.218, "b": 6.164, "c": 7.544, "beta": 114.37}, "sites": [["Sr", "2a", 0, 0, 0], ["Ni", "4f", 0.25, 0.25, 0.5], ["H", "4i", 0.0779, 0, 0.6312], ["H", "4i", 0.2502, 0, 0.7855], ["As", "4i", 0.416, 0, 0.2248], ["O", "4i", 0.1848, 0, 0.6363], ["O", "4i", 0.2832, 0, 0.9928], ["O", "4i", 0.2992, 0, 0.3525], ["O", "8j", 0.029, 0.2721, 0.2738]], "relaxed_in": "r²SCAN+U (U = 2.4 eV on Ni)", "starting_structure": "a calculated one from the Open Quantum Materials Database"}, "values": {"sites": {"Sr": {"Vzz_1e21_V_per_m2": -5.4, "asymmetry": 0.09, "isotope": "87Sr", "quadrupole_coupling_size_MHz": 39.9, "highest_NQR_line_MHz": 6.64}, "Ni": {"Vzz_1e21_V_per_m2": 2.36, "asymmetry": 0.68, "isotope": "61Ni", "quadrupole_coupling_size_MHz": 9.26, "highest_NQR_line_MHz": 4.98}, "H1": {"Vzz_1e21_V_per_m2": 3.93, "asymmetry": 0.14, "isotope": "2H", "quadrupole_coupling_size_MHz": 0.271, "highest_NQR_line_MHz": 0.213}, "H2": {"Vzz_1e21_V_per_m2": 1.81, "asymmetry": 0.2, "isotope": "2H", "quadrupole_coupling_size_MHz": 0.125, "highest_NQR_line_MHz": 0.1}, "As": {"Vzz_1e21_V_per_m2": 3.44, "asymmetry": 0.78, "Vzz_axis": "towards a neighbouring O", "isotope": "75As", "quadrupole_coupling_size_MHz": 25.8, "highest_NQR_line_MHz": 14.2}, "O1": {"Vzz_1e21_V_per_m2": -10.6, "asymmetry": 0.81, "isotope": "17O", "quadrupole_coupling_size_MHz": 6.59, "highest_NQR_line_MHz": 1.8}, "O2": {"Vzz_1e21_V_per_m2": 13.3, "asymmetry": 0.2, "isotope": "17O", "quadrupole_coupling_size_MHz": 8.23, "highest_NQR_line_MHz": 2.45}, "O3": {"Vzz_1e21_V_per_m2": 12.3, "asymmetry": 0.42, "isotope": "17O", "quadrupole_coupling_size_MHz": 7.62, "highest_NQR_line_MHz": 2.22}, "O4": {"Vzz_1e21_V_per_m2": 13.0, "asymmetry": 0.24, "isotope": "17O", "quadrupole_coupling_size_MHz": 8.08, "highest_NQR_line_MHz": 2.4}}}, "ground_state": {"method": "r²SCAN+U", "program": "our DFT code", "energy_above_hull_meV_per_atom": 0, "magnetic_order": "antiferromagnetic"}, "notes_on_the_results": {"notes": ["By Löwdin's projections, As's p orbital along the axis of Vzz holds 0.67 electrons, and the two across it 0.67 each on average. These counts move charge from anions to cations, so they compare only between sites with like neighbours, and to about 0.03 electron. In our tests an imbalance of under 0.2 electron followed the gradient poorly.", "Where the asymmetry is near 1, Vzz's sign and axis say little."]}, "run_times": {"this_property": ["Our DFT code, r²SCAN+U single point with electric field gradients (38 atoms, 96 k-points, spin-polarised): 2.2 min on 16 vCPUs (Intel Xeon).", "Our DFT code, r²SCAN+U single point (38 atoms, 96 k-points, spin-polarised): 2.4 min on 16 vCPUs (Intel Xeon).", "Together these used 73 vCPU-minutes."]}}